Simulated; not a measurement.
{"formula": "GaSi2HS", "space_group": "R3m", "property": "effective masses", "method": {"name": "r²SCAN+rVV10 without spin–orbit coupling or phonons, as the bare bands' conductivity masses, averaged over each edge's carriers at 300 K", "program": "The DFT code and BoltzTraP2 26.3.1", "known_error": "In our tests against HSE06 with spin–orbit coupling, r²SCAN's mean masses were 8% off for the electrons of 12 semiconductors and 13% off for the holes of nine, which were mostly too light."}, "notes": ["A carrier's mass is the harmonic mean over directions.", "The distance to the next band is the least at one k-point, among the states within 0.1 eV of the edge.", "Spin–orbit coupling splits a degenerate valence top, and can make the holes' density-of-states mass lighter.", "Values are capped at 50 mₑ. A heavier mass is only rough, and the interpolation's noise can make it far too light.", "Coordinates of k are in the reciprocal axes of the conventional cell.", "The remaining notes are on the crystal's structure and ground state.", "The gap in r²SCAN+rVV10 is typically 20 to 30% too narrow, by our tests."], "values": {"electron_mass_mₑ": 0.26, "electron_masses_by_direction_mₑ": {"in the ab plane": 0.22, "along c": 0.39}, "electron_density_of_states_mass_mₑ": 0.26, "effective_density_of_conduction_states_at_300_K_per_cm3": 3.2e+18, "conduction_bottom_at": "zone-boundary point k = (0, 0, 1.5)", "distance_to_the_next_conduction_band_eV": 1.99, "hole_mass_mₑ": 0.48, "hole_masses_by_direction_mₑ": {"in the ab plane": 0.32, "along c": "over 50"}, "hole_density_of_states_mass_mₑ": 2.1, "effective_density_of_valence_states_at_300_K_per_cm3": 7.5e+19, "valence_top_at": "zone-boundary point k = (0, 0, 1.5)", "distance_to_the_next_valence_band_eV": 0.0}, "structure": {"cell": {"a": 3.746, "c": 23.889}, "sites": [["Ga", "3a", 0, 0, 0], ["Si", "3a", 0, 0, 0.0998], ["Si", "3a", 0, 0, 0.7998], ["H", "3a", 0, 0, 0.8623], ["S", "3a", 0, 0, 0.2916]], "relaxed_in": "r²SCAN+rVV10", "starting_structure": "a calculated one from the Alexandria database"}, "ground_state": {"method": "r²SCAN+rVV10", "program": "dft", "energy_above_hull_meV_per_atom": 49, "magnetic_order": "none"}, "notes_on_the_results": {"notes": ["Holes, whose edge lies at the zone-boundary point k = (0, 0, 1.5): 0.32 mₑ in the ab plane and 430 along c, with a harmonic mean of 0.48. Their density-of-states mass, with all bands and valleys, is 2.07 mₑ. Two bands meet at the edge, to within 5 meV."]}, "run_times": {"this_property": ["r²SCAN+rVV10 single point with band energies, 7 runs (5 atoms, 100 k-points): from 7 s (bands at 1 k-point) to 18 s (bands at 320 k-points) on 4 vCPUs (Intel Xeon), summing to 90 s.", "BoltzTraP2, band interpolation and Boltzmann transport (5 atoms, 3 bands, 623 irreducible k-points): 37 s on 4 vCPUs (AMD EPYC).", "Together these used 8.5 vCPU-minutes."]}}